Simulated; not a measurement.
{"formula": "Ca2Mg3In", "space_group": "R-3m", "property": "electric field gradients and quadrupole couplings", "method": {"name": "r²SCAN", "program": "our DFT code", "known_error": "In our tests on 74 crystals, 83 quadrupole couplings of various elements lay typically 10% from the measured ones, and within 25% four times in five, though small ones can be far off."}, "notes": ["The gradients are for atoms at rest. Vzz is the tensor's principal value of largest size. A coupling is the size of eQVzz/h, for the isotope's tabulated quadrupole moment Q (Stone, IAEA, INDC(NDS)-0833, 2021).", "Spin–orbit coupling is left out, which can move the gradients at and beside In. In our tests it moved some heavy elements' by next to nothing, and Bi's in Bi₂Se₃ by over half."], "caution": "Some of these results are doubtful; see the notes after them.", "structure": {"cell": {"a": 6.095, "c": 15.219}, "sites": [["Ca", "6c", 0, 0, 0.3736], ["Mg", "9d", 0.5, 0, 0.5], ["In", "3a", 0, 0, 0]], "relaxed_in": "r²SCAN", "starting_structure": "a calculated one from the Alexandria database"}, "values": {"sites": {"Ca": {"Vzz_1e21_V_per_m2": -0.94, "asymmetry": 0.0, "isotope": "43Ca", "quadrupole_coupling_size_MHz": 0.928, "highest_NQR_line_MHz": 0.199}, "Mg": {"Vzz_1e21_V_per_m2": -0.31, "asymmetry": 0.23, "isotope": "25Mg", "quadrupole_coupling_size_MHz": 1.51, "highest_NQR_line_MHz": 0.447}, "In": {"Vzz_1e21_V_per_m2": 3.38, "asymmetry": 0.0, "Vzz_axis": "along c", "isotope": "115In", "quadrupole_coupling_size_MHz": 63.0, "highest_NQR_line_MHz": 10.5}}}, "ground_state": {"method": "r²SCAN", "program": "our DFT code", "energy_above_hull_meV_per_atom": 18, "magnetic_order": "none"}, "repeats": [{"of": "a calculation of field gradients", "report": ["Electric field gradients at In, by VASP in r²SCAN, for the crystal at rest. Vzz is the tensor's principal value of largest size, in 10²¹ V/m², and η its asymmetry. C_Q is the size of eQVzz/h, for ¹¹⁵In, which has spin 9/2 and Q = +772 mb. Every atom is held where it was in our DFT code's calculation of the field gradients.", "In: Vzz = +2.88 along c and η = 0, so ¹¹⁵In has C_Q = 53.8 MHz and its highest NQR line at 8.97 MHz.", "Vzz at other sites: Ca −0.92, Mg −0.37.", "Spin–orbit coupling is left out, which can move the gradients at and beside In.", "In our tests in r²SCAN, gradients of over 10²¹ V/m² differed between the two codes by 2.5% in the median, and by 14% or more at one site in ten.", "The number of sites follows from the structure, which the repeat holds, so it isn't checked."]}], "notes_on_the_results": {"notes": ["By Löwdin's projections, In's p orbital along the axis of Vzz holds 1.10 electrons, and the two across it 1.14 each on average. These counts move charge from anions to cations, so they compare only between sites with like neighbours, and to about 0.03 electron. In our tests an imbalance of under 0.2 electron followed the gradient poorly.", "At Ca and Mg, a coarser mesh of k-points may change the gradient by up to a quarter, or by 0.04 × 10²¹ V/m² where it is small.", "The remaining notes are on the crystal's structure and ground state.", "The crystal lies 18 meV per atom above another structure of this formula, one from our own calculations in space group P6_3/mmc."]}, "run_times": {"this_property": ["Our DFT code, r²SCAN single point with electric field gradients (6 atoms, 14×14×14 k-mesh): 10 s on 16 vCPUs (AMD EPYC).", "Our DFT code, r²SCAN single point with electric field gradients (6 atoms, 11×11×11 k-mesh): 19 s on 4 vCPUs (AMD EPYC).", "Our DFT code, r²SCAN single point (6 atoms, 8×8×8 k-mesh): 14 s on 4 vCPUs (AMD EPYC).", "Together these used 4.9 vCPU-minutes."]}}